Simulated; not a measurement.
{"formula": "KNdTe2", "space_group": "R-3m", "property": "phonon spectrum", "method": {"name": "harmonic phonons by finite displacements in r²SCAN+rVV10", "program": "Our DFT code for the forces and phonopy 4.13 for the interpolation, with our own scripts for the force constants and sums", "known_error": "In our tests of r²SCAN on insulators without moments, the highest optical frequency at Γ, without any longitudinal shift, was typically 1.3% from the measured one (91 crystals) and the entropy at 298 K 1.2% (62), with nine in ten within about 6 and 4%, but one soft polar mode was 30% too low."}, "notes": ["The force constants are from frozen waves at 8 distinct wavevectors, on a superlattice that is at least 18 Å across.", "The LO–TO splitting is from Born charges and ε∞ found by perturbation theory in our DFT code with r²SCAN.", "The optical frequencies at Γ are without the shift of the longitudinal modes.", "The sums over the modes are given whether or not the crystal survives to each temperature, and leave out anharmonicity and thermal expansion.", "The sums also lack the part of the 4f electrons that are held in the core.", "An instability between the calculated wavevectors could be missed, as could a weak one to a uniform strain.", "The Debye temperature is that of a Debye spectrum with the same mean frequency, and can lie far from the usual one, which rests on the sound waves.", "The dispersion's lines are in the reciprocal axes of the conventional cell, and run from Γ up to the wave that doubles the primitive cell. A point with * is interpolated, which is least sure for the lowest branches, and can make a real mode imaginary. At ζ = 0 the longitudinal modes have their shift for that direction.", "Wavevectors q are in the reciprocal axes of the conventional cell.", "Our tests of these vibrations against measurement had no crystal with a partly filled 4f shell in the core.", "The values leave out spin–orbit coupling.", "The remaining notes are on the crystal's structure and ground state.", "Nd is calculated as trivalent, with its 4f electrons held in the core, so their moment and levels are left out. Its PAW file is pslibrary's, regenerated with an added f projector that was set by agreement with VASP.", "The gap in r²SCAN+rVV10 is typically 20 to 30% too narrow, by our tests.", "With spin–orbit coupling a gap in r²SCAN+rVV10 is usually too narrow, so it needn't be nearer the real one than the gap without.", "The ground state's values with spin–orbit coupling are our DFT code's without it, plus the changes that VASP finds in r²SCAN, since our DFT code can't add it with our PAW files that hold 4f electrons in the core."], "caution": "The crystal's structure or ground state is in some doubt; see the notes after the results.", "values": {"has_imaginary_modes": false, "highest_frequency_cm-1": 169, "optical_frequencies_at_gamma_cm-1": [92, 92, 94, 94, 113, 113, 115, 131, 151], "highest_longitudinal_frequency_at_gamma_cm-1": 169, "frequencies_at_zone_boundary_cm-1": {"q = (0, 0, 3/2)": [31, 31, 45, 74, 74, 97, 104, 104, 114, 114, 162, 162], "q = (0, 1/2, 1)": [46, 49, 71, 92, 93, 97, 102, 115, 118, 130, 132, 149], "q = (1/2, 0, 1/2)": [56, 57, 77, 81, 92, 99, 105, 114, 116, 128, 136, 144]}, "dispersion_cm-1": {"(ζ, 0, 0)": {"ζ = 0": [0, 0, 0, 92, 94, 94, 96, 113, 115, 131, 151, 163], "ζ = 3/8*": [52, 52, 72, 77, 94, 103, 105, 110, 116, 129, 134, 151], "ζ = 3/4": [31, 35, 55, 91, 94, 98, 109, 116, 120, 132, 133, 143], "ζ = 9/8*": [28, 36, 44, 74, 85, 102, 104, 109, 113, 125, 150, 159], "ζ = 3/2": [46, 49, 71, 92, 93, 97, 102, 115, 118, 130, 132, 149]}, "(ζ, ζ, 0)": {"ζ = 0": [0, 0, 0, 92, 94, 94, 96, 113, 115, 131, 151, 163], "ζ = 1/6*": [37, 51, 65, 85, 87, 102, 105, 111, 126, 128, 134, 150], "ζ = 1/4": [48, 60, 67, 94, 96, 99, 110, 113, 125, 127, 133, 138], "ζ = 1/3*": [55, 71, 72, 86, 94, 106, 107, 121, 125, 127, 129, 135], "ζ = 1/2": [46, 49, 71, 92, 93, 97, 102, 115, 118, 130, 132, 149]}, "(0, 0, ζ)": {"ζ = 0": [0, 0, 0, 92, 92, 94, 94, 113, 113, 115, 150, 169], "ζ = 3/8*": [11, 11, 15, 87, 87, 97, 97, 113, 113, 113, 151, 168], "ζ = 3/4*": [20, 20, 29, 81, 81, 101, 101, 107, 113, 113, 155, 167], "ζ = 9/8*": [28, 28, 40, 76, 76, 100, 103, 103, 113, 113, 158, 165], "ζ = 3/2": [31, 31, 45, 74, 74, 97, 104, 104, 114, 114, 162, 162]}}, "density_of_states": {"bin_width_cm-1": 10, "percent_of_modes": [0, 0, 1, 3, 6, 6, 4, 5, 8, 11, 12, 13, 13, 9, 5, 2, 0]}, "mean_frequency_cm-1": 99, "mean_frequency_by_element_cm-1": {"K": 113, "Nd": 97, "Te": 93}, "debye_temperature_of_the_mean_frequency_K": 189, "widest_gap_cm-1": 0, "zero_point_energy_meV_per_atom": 18.4, "vibrational_free_energy_meV_per_atom": {"50 K": 17, "100 K": 10, "200 K": -20, "298 K": -62, "600 K": -234, "1000 K": -523}, "vibrational_entropy_J_per_K_mol_atoms": {"50 K": 7.9, "100 K": 20.1, "200 K": 35.8, "298 K": 45.5, "600 K": 62.7, "1000 K": 75.4}, "isochoric_heat_capacity_J_per_K_mol_atoms": {"50 K": 13.4, "100 K": 20.9, "200 K": 23.8, "298 K": 24.4, "600 K": 24.8, "1000 K": 24.9}, "isochoric_specific_heat_at_298_K_J_per_g_K": 0.223, "mean_on_site_force_constant_N_per_m": {"K": 31, "Nd": 92, "Te": 71}, "rms_displacement_along_one_axis_at_298_K_Å": {"K": 0.141, "Nd": 0.109, "Te": 0.109}, "rms_displacement_along_one_axis_at_0_K_Å": {"K": 0.064, "Nd": 0.039, "Te": 0.041}, "rms_displacement_by_axis_at_298_K_Å": {"K": {"c": 0.131, "perpendicular to c": 0.146}, "Nd": {"c": 0.12, "perpendicular to c": 0.102}, "Te": {"c": 0.111, "perpendicular to c": 0.109}}}, "structure": {"cell": {"a": 4.583, "c": 24.335}, "sites": [["K", "3a", 0, 0, 0], ["Nd", "3b", 0, 0, 0.5], ["Te", "6c", 0, 0, 0.2395]], "relaxed_in": "r²SCAN+rVV10", "starting_structure": "a measured one from the Crystallography Open Database"}, "ground_state": {"method": "r²SCAN+rVV10", "program": "our DFT code", "energy_above_hull_meV_per_atom": 0, "magnetic_order_without_4f_moments": "none"}, "notes_on_the_results": {"notes": ["The zone's boundary is listed only where a wave doubles the cell. The softest mode there has 57% of its kinetic energy on Te and 43% on Nd, and moves the atoms mostly perpendicular to c. Nd moves furthest.", "The spectrum has no gap wider than 6 cm⁻¹.", "The remaining notes are on the crystal's structure and ground state.", "The ground state's band edges weren't searched for again with spin–orbit coupling, so its gap with that may be too wide."]}, "run_times": {"this_property": ["Our DFT code, r²SCAN+rVV10 single point, 7 runs (4 atoms, 256 k-points): 16 to 44 s each on 4 vCPUs (AMD EPYC), summing to 4.1 min.", "Our DFT code, r²SCAN+rVV10 single point, 27 runs: from 14 s (8 atoms, 128 k-points) to 35 s (16 atoms, 64 k-points) on 16 vCPUs (AMD EPYC), summing to 11 min.", "Our DFT code, r²SCAN DFPT permittivity and Born charges with their ground state (4 atoms, 108 k-points, 864-point k-mesh for the field's response in a reduced basis, 1,176-point k-mesh for the sum of the electric susceptibility): 4.2 min on 4 vCPUs (AMD EPYC).", "phonopy, phonon spectrum and thermal properties from given force constants (4 atoms): 2 s on 4 vCPUs (AMD EPYC).", "phonopy, phonon density of states from given force constants (4 atoms): 2 s on 4 vCPUs (AMD EPYC).", "phonopy, phonon dispersion from given force constants (4 atoms): 2 s on 4 vCPUs (AMD EPYC).", "Together these used 3.6 vCPU-hours."]}}